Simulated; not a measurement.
{"property": "core-level binding energies and their shifts (XPS)", "surface": "α-cristobalite SiO₂(101) with 4.9 single silanols per nm²", "species": "What this step leaves on the surface.", "step": "First ligand exchange, on α-cristobalite SiO₂(101) with 4.9 single silanols per nm²: SiMe₂(NMe₂)₂ binds at O–H and loses Me as CH₄", "equation": "O–H* + SiMe₂(NMe₂)₂ → O–SiMe(NMe₂)₂* + CH₄", "notation": "A star marks what is bound to the surface. Me is methyl and NMe₂ is dimethylamido.", "molecules": ["SiMe₂(NMe₂)₂, bis(dimethylamino)dimethylsilane", "CH₄, methane"], "structure_from": "r²SCAN+rVV10 in our DFT code relaxed it, after a search with a learned potential. In that functional the step's energy is -2.10 eV, where a negative one is downhill. That doesn't show that the step occurs, and the product may have lower forms.", "series": ["Core levels after a step on several surfaces: SiMe₂(NMe₂)₂ binds at X–H and loses Me as CH₄, changing the surface", "Core levels after a step on α-cristobalite SiO₂(101) with 4.9 single silanols per nm²: Si(NMe₂)₂L₂ binds at O–H and loses L as HL, changing the ligand L", "Core levels after a step on α-cristobalite SiO₂(101) with 4.9 single silanols per nm²: a precursor of Si binds at O–H and loses Me as CH₄, changing the rest of the precursor", "Core levels after a step on α-cristobalite SiO₂(101) with 4.9 single silanols per nm²: SiMe₂(NMe₂)₂ binds at O–H and loses L as HL, changing which ligand L reacts"], "slab": "The slab was cut from the bulk crystal, with two sheets of tetrahedra. Its lowest layers are held at the bulk's places, and their cut bonds are capped with H. Its top was annealed with the learned potential PET-MAD-S 1.6, and r²SCAN+rVV10 then chose among several forms. Here its cell has 64 O, 33 Si, 30 H, 5 C and 2 N in all, on 1.63 nm², which makes 0.61 of the added species per nm².", "definition": "A binding energy is the energy that takes one electron out of that atom's core shell, with the other electrons relaxed and the nuclei held, as in the main line of an X-ray photoelectron spectrum (XPS). It counts from the clean face's vacuum level, with the substrate's own lines held where they are on the clean face, as spectra are aligned in practice. A measured spectrum counts from the sample's Fermi level, and so lies several eV lower, so it's the distances between the lines here, the substrate's included, that compare with one. A shift is this line less the other, so that a positive one is a higher binding energy. Its initial-state part is the change in the depth of the shell's Kohn–Sham level without a hole, and its final-state part is the rest, which is negative where the hole is better screened. Satellites, multiplets and vibrations are left out.", "method": "Plane-wave PAW DFT in VASP 6.6.1, in r²SCAN, HSE06 and PBEsol, all on that one structure, with a cutoff of 450 eV, real-space projectors, Gaussian smearing of 0.05 eV, the Γ point, and the Coulomb kernel cut off across the vacuum. The PAW files are O, Si_GW, H, C and N_GW. Each energy is the difference of two self-consistent total energies, with and without the hole (ΔSCF). The hole is spherical and has no spin, and the rest of the core is frozen. The runs have no spin. The electron leaves the slab. Our own classical correction turns the thin slab, with a hole in every cell, into a thick solid with one hole. It treats the hole as a charge in a layered dielectric (after Komsa and Pasquarello, Phys. Rev. Lett. 110, 095505, 2013), whose permittivity is the slab's own answer to a field in r²SCAN. With a hole the bands' fillings are held, with few or no empty bands, so VASP's warnings of too few bands and of their order are expected. The energy is minimised until a step gains under 3 meV, or for at most 16 steps (twice, if those still gain over 30), in PBEsol from the ground state's orbitals, and then in each other functional from the last one's. That aims at the state which grows out of the ground state, though where the hole pulls an empty level down, electrons can drift into it. Charges are Bader's, from critic2, and count the hole's own. They're only a rough guide to a shift, since a hole makes its atom's basin swell, and the border between two atoms of one element moves easily. So a species' gain of Bader electrons overstates what the hole draws from the slab, most of all where its atom is bonded to the surface. A bond here is a distance within about 0.4 Å of the sum of two covalent radii. For H that is 0.3 Å, so a line's fragment may be named without an H that bridges to the surface.", "scale": "The calculation gives only differences, so each functional is made to match one measured line of each element, which no shift depends on: Si 2p3/2 at 107.1 eV in SiH4 gas (our estimate from the 107.3 eV that Ozaki et al., 2016 give for Si 2p, which we take for the doublet's centre); N 1s at 405.52 eV in NH3 gas (as given by Jana and Herbert, 2023); C 1s at 290.84 eV in CH4 gas (as given by Wang and Chong, 2025); O 1s at 539.9 eV in H2O gas (as given by Ozaki et al., 2016).", "known_errors": "Our lab check was on OH, water and small molecules on oxides, half of them on TiO₂. r²SCAN missed 14 measured shifts between two lines of one element in one sample by 0.30 eV on average, or 11% of their mean size (HSE06 by 0.31 eV and PBEsol by 0.29 eV), and by 1.1 at most, and had the right sign in 14 of the 14 of 0.2 eV or more. It missed 4 distances between lines of unlike elements by 0.34 eV on average, or 0.16% (HSE06 by 0.26 eV and PBEsol by 0.53 eV), and by 0.5 at most. That met our own marks. It had no case like this one, with such a species on this sort of substrate, so these values' errors may be larger. On the molecules by which we chose the PAW files, r²SCAN's shifts differed on average from those of all-electron PySCF, whose whole core relaxes, by 0.18 eV for Si (7%; 6 molecules; 0.11 eV in the final-state part alone), 0.04 eV for N (1%; 8 molecules; 0.02 eV in the final-state part alone), 0.05 eV for C (1%; 10 molecules; 0.03 eV in the final-state part alone) and 0.03 eV for O (2%; 8 molecules; 0.05 eV in the final-state part alone). In tests on a few insulators and semiconductors, a line moved by 0.03 eV on average and 0.16 at most with the holes twice as far apart, at the same coverage (21 holes, in PBEsol); by 0.03 eV on average and 0.10 at most with a thicker slab (9 holes, in PBEsol); by 0.01 eV on average and 0.08 at most with a finer k-mesh (15 holes, in PBEsol); by 0.03 eV on average and 0.13 at most with a cutoff of 600 eV and exact projectors (9 holes, in r²SCAN). Between our thin slabs of one compound, the distance of the substrate's own lines from each other varies by up to about 0.4 eV (0.7 in SrTiO₃). No shift of a surface species from a free molecule was checked against measurements, and such a one also has the error of the face's vacuum level. The lines are for this coverage, and include the field of the species in the other cells. In three PBEsol tests outside metals, a quarter of the coverage moved a line by 0.14 to 0.37 eV, or 14 to 27% of the species' change to the vacuum level. A line also depends on its structure: bonds 0.02 Å shorter moved one molecule's Hf 4f by 0.22 eV.", "substrate": {"about": "Its own lines are of a hole on one atom near the clean slab's middle, which is only 4 Å under its outermost atoms, moved by their initial-state shifts to the mean of that element's atoms there.", "binding_energy_eV": {"Si 2p3/2": {"r²SCAN": 108.64, "HSE06": 108.69, "PBEsol": 108.4}, "O 1s": {"r²SCAN": 537.97, "HSE06": 537.95, "PBEsol": 537.94}}, "electronic_permittivity_in_the_slab's_middle_in_r²SCAN": 2.2, "change_of_the_vacuum_level_from_the_clean_face's_in_r²SCAN_eV": -0.61}, "lines": [{"line": "Si 2p3/2", "atom": "Si1", "which_is": "Si in C5H15N2Si, bonded to 2 N and C, and to O of the surface", "atoms_like_it_with_itself": 1, "bond_lengths_ang": {"N": [1.7, 1.75], "C": [1.86], "surface O": [1.64]}, "height_over_the_clean_face's_outermost_heavy_atom_ang": 1.6, "binding_energy_eV": {"r²SCAN": 107.01, "HSE06": 107.06, "PBEsol": 106.89}, "shifts": [{"from": "the substrate's own line", "eV": {"r²SCAN": -1.63, "HSE06": -1.63, "PBEsol": -1.51}, "initial-state_part_in_r²SCAN_eV": -1.3, "final-state_part_in_r²SCAN_eV": -0.33}, {"from": "free SiMe2(NMe2)2's Si bonded to 2 N and 2 C", "eV": {"r²SCAN": 1.07, "HSE06": 1.09, "PBEsol": 0.99}, "initial-state_part_in_r²SCAN_eV": 1.53, "final-state_part_in_r²SCAN_eV": -0.46}], "in_r²SCAN": {"bader_charge_without_and_with_the_hole_e": [3.04, 2.84], "species'_gain_of_bader_electrons_with_the_hole": 0.2, "correction_for_the_hole's_images_already_included_eV": 2.25}}, {"line": "N 1s", "atom": "N2", "which_is": "N in C5H15N2Si, bonded to 2 C and Si", "atoms_like_it_with_itself": 1, "bond_lengths_ang": {"C": [1.45, 1.45], "Si": [1.7]}, "height_over_the_clean_face's_outermost_heavy_atom_ang": 2.5, "binding_energy_eV": {"r²SCAN": 403.99, "HSE06": 404.03, "PBEsol": 404.11}, "shifts": [{"from": "free SiMe2(NMe2)2's N bonded to 2 C and Si", "eV": {"r²SCAN": 0.33, "HSE06": 0.35, "PBEsol": 0.3}, "initial-state_part_in_r²SCAN_eV": 0.83, "final-state_part_in_r²SCAN_eV": -0.5}], "in_r²SCAN": {"bader_charge_without_and_with_the_hole_e": [-1.56, -1.33], "species'_gain_of_bader_electrons_with_the_hole": 0.08, "correction_for_the_hole's_images_already_included_eV": 2.33}}, {"line": "N 1s", "atom": "N3", "which_is": "N in C5H15N2Si, bonded to 2 C and Si", "atoms_like_it_with_itself": 1, "bond_lengths_ang": {"C": [1.46, 1.47], "Si": [1.75]}, "hydrogen_bonds": ["accepted from O, 1.65 Å from the H"], "height_over_the_clean_face's_outermost_heavy_atom_ang": 1.7, "binding_energy_eV": {"r²SCAN": 404.44, "HSE06": 404.48, "PBEsol": 404.59}, "shifts": [{"from": "free SiMe2(NMe2)2's N bonded to 2 C and Si", "eV": {"r²SCAN": 0.79, "HSE06": 0.8, "PBEsol": 0.77}, "initial-state_part_in_r²SCAN_eV": 1.48, "final-state_part_in_r²SCAN_eV": -0.69}], "in_r²SCAN": {"bader_charge_without_and_with_the_hole_e": [-1.52, -1.33], "species'_gain_of_bader_electrons_with_the_hole": 0.12, "correction_for_the_hole's_images_already_included_eV": 2.26}}, {"line": "C 1s", "atom": "C4", "which_is": "C in C5H15N2Si, bonded to 3 H and N", "atoms_like_it_with_itself": 4, "bond_lengths_ang": {"H": [1.09, 1.1, 1.1], "N": [1.47]}, "height_over_the_clean_face's_outermost_heavy_atom_ang": 1.7, "binding_energy_eV": {"r²SCAN": 291.1, "HSE06": 291.12, "PBEsol": 291.05}, "shifts": [{"from": "free SiMe2(NMe2)2's C bonded to 3 H and N", "eV": {"r²SCAN": 0.07, "HSE06": 0.07, "PBEsol": 0.03}, "initial-state_part_in_r²SCAN_eV": 0.71, "final-state_part_in_r²SCAN_eV": -0.64}], "in_r²SCAN": {"bader_charge_without_and_with_the_hole_e": [0.3, -0.77], "species'_gain_of_bader_electrons_with_the_hole": 0.07, "range_of_the_like_atoms'_initial-state_shifts_from_this_one_eV": [-0.14, 0.34], "correction_for_the_hole's_images_already_included_eV": 2.25}}, {"line": "C 1s", "atom": "C5", "which_is": "C in C5H15N2Si, bonded to 3 H and Si", "atoms_like_it_with_itself": 1, "bond_lengths_ang": {"H": [1.09, 1.09, 1.09], "Si": [1.86]}, "height_over_the_clean_face's_outermost_heavy_atom_ang": 1.9, "binding_energy_eV": {"r²SCAN": 289.81, "HSE06": 289.84, "PBEsol": 289.82}, "shifts": [{"from": "free SiMe2(NMe2)2's C bonded to 3 H and Si", "eV": {"r²SCAN": 0.23, "HSE06": 0.25, "PBEsol": 0.19}, "initial-state_part_in_r²SCAN_eV": 0.79, "final-state_part_in_r²SCAN_eV": -0.56}], "in_r²SCAN": {"bader_charge_without_and_with_the_hole_e": [-0.79, -1.4], "species'_gain_of_bader_electrons_with_the_hole": 0.07, "correction_for_the_hole's_images_already_included_eV": 2.26}}, {"line": "O 1s", "atom": "O6", "which_is": "surface O bonded to Si, and to Si of the species", "atoms_like_it_with_itself": 1, "bond_lengths_ang": {"Si": [1.6], "species Si": [1.64]}, "height_over_the_clean_face's_outermost_heavy_atom_ang": 0.0, "binding_energy_eV": {"r²SCAN": 537.62, "HSE06": 537.57, "PBEsol": 537.62}, "shifts": [{"from": "the substrate's own line", "eV": {"r²SCAN": -0.36, "HSE06": -0.38, "PBEsol": -0.32}, "initial-state_part_in_r²SCAN_eV": -0.27, "final-state_part_in_r²SCAN_eV": -0.09}], "in_r²SCAN": {"bader_charge_without_and_with_the_hole_e": [-1.62, -0.91], "correction_for_the_hole's_images_already_included_eV": 2.14}}], "agreement_of_the_functionals": {"shifts_whose_sign_they_agree_on": 6, "shifts_whose_sign_they_disagree_on": 0, "other_shifts_within_0.1_eV_of_zero_in_one_or_more": 1, "their_mean_span": "0.06 eV, or 10% of the shifts' mean size"}, "clean_face's_top_atoms'_binding_energies_in_r²SCAN_eV": ["O bonded to H and Si, 0.3 Å deep: 538.52", "Si bonded to 4 O, 1.4 Å deep: 108.74", "O bonded to 2 Si, 1.3 Å deep: 538.13", "Si bonded to 4 O, 1.8 Å deep: 108.64", "O bonded to 2 Si, 1.9 Å deep: 538.04", "Si bonded to 4 O, 2.3 Å deep: 108.73", "O bonded to 2 Si, 2.9 Å deep: 537.98", "Si bonded to 4 O, 2.9 Å deep: 108.63"], "structure": {"about": "In Å, with z along the outward normal. The atoms with lines are numbered, and the rest of the species and the slab's nearest atoms follow.", "cell_ang": [[12.857, 0.0, 0.0], [-2.052, 12.692, 0.0], [0.0, 0.0, 23.0]], "atoms": ["Si1 0.00 0.00 0.00", "N2 1.16 -0.83 0.94", "N3 -1.57 -0.76 0.18", "C4 -1.60 -2.23 0.16", "C5 -0.19 1.82 0.33", "O6 0.50 -0.21 -1.54", "H 0.74 2.32 0.06", "H -0.99 2.27 -0.26", "H -0.38 2.03 1.38", "C -2.57 -0.21 1.10", "H -2.41 -0.55 2.13", "H -2.55 0.88 1.08", "H -3.57 -0.54 0.79", "H -1.40 -2.65 1.15", "H -0.85 -2.61 -0.53", "H -2.58 -2.57 -0.16", "C 2.55 -0.99 0.56", "C 0.91 -1.12 2.33", "H 2.68 -0.78 -0.50", "H 2.88 -2.02 0.74", "H 3.21 -0.33 1.13", "H -0.15 -0.99 2.57", "H 1.48 -0.46 3.00", "H 1.17 -2.15 2.57", "Si 0.68 0.53 -2.96", "H -2.40 -0.47 -1.22", "O 0.78 -3.73 -1.79", "O 0.91 -0.59 -4.10", "O -0.68 1.34 -3.32", "O 1.92 1.56 -2.88", "O -3.07 -0.26 -1.95", "H -3.23 1.83 -1.64", "O -3.36 2.79 -1.59", "H 1.68 -3.51 -1.51", "O 4.08 -3.42 -1.55", "O 3.08 -1.80 -3.30", "O -2.34 -2.48 -3.33", "H 4.34 -4.35 -1.47", "Si 0.58 -4.31 -3.29", "Si 4.40 -2.68 -2.96", "Si -3.17 -1.09 -3.34", "Si 1.91 -1.83 -4.42"]}, "run_times": ["the ground state of a slab in VASP, in PBEsol and then r²SCAN and then HSE06, with its answer to a field (134 atoms): 2,158 s on 16 vCPUs (AMD EPYC).", "a core hole of a slab in VASP, in PBEsol and then r²SCAN and then HSE06, 6 runs (134 atoms): 774 to 991 s each on 16 vCPUs (AMD EPYC)."]}